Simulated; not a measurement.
{"formula": "CsSnSe3", "space_group": "P-1", "property": "orbital make-up of the electronic states", "method": {"name": "r²SCAN+rVV10, with Löwdin's projections of the states", "program": "our DFT code", "known_error": "In our tests on 61 crystals, our DFT code and VASP agreed within 0.05 eV on a centre and 1 point on a share nine times in ten, but another choice of orbitals often changes a share by 10 to 60% of itself, and typically moves a centre by 0.1 eV, or by 0.3 for an early metal's d and 0.7 for a metal's p."}, "notes": ["Our DFT code projects the states on free atoms' orbitals, made orthogonal by Löwdin's method, and our own script averages over energy, so counts and shares are approximate.", "A shell's centre is the mean energy of the middle 80% of its filled states, over all its element's atoms, and its marks are the means around their 10% and 90% points. Its count includes its share of the bonds, so a formally empty shell has one too.", "Energies are from the valence-band top, and states are counted down to −17 eV. A shell may have gaps between its marks, so its centre is a mean and needn't be a level. Weight in a distant band can pull a mark far out, and the centre too.", "The shares of the highest filled and the lowest empty state are means over any states that are degenerate with them. Those within 0.3 eV can differ, since a flatter band nearby can outweigh that state.", "The rest of the states lies in shells that aren't named, such as most elements' outer s, or in no orbital, as between the atoms. Most metals' empty p shells aren't projected on, so their neighbours' counts and shares take in part of that weight.", "The empty d shell of Cs isn't projected on, so the other atoms' shares take in part of that weight.", "These states are calculated without spin–orbit coupling, which would split Cs 5p, Se 4p and Sn 5p.", "The remaining notes are on the crystal's structure and ground state.", "The gap in r²SCAN+rVV10 is typically 20 to 30% too narrow, by our tests."], "values": {"filled_shells": {"Cs 5p": {"electrons_per_atom": 6.0, "centre_eV": -7.88, "lower_mark_eV": -8.0, "upper_mark_eV": -7.7}, "Sn 5s": {"electrons_per_atom": 1.2, "centre_eV": -7.57, "lower_mark_eV": -13.1, "upper_mark_eV": -5.5}, "Sn 5p": {"electrons_per_atom": 2.1, "centre_eV": null, "lower_mark_eV": null, "upper_mark_eV": -1.7}, "Se 4p": {"electrons_per_atom": 4.6, "centre_eV": -1.86, "lower_mark_eV": -5.0, "upper_mark_eV": -0.4}}, "shares_within_0.3_eV_of_the_valence_band_top_percent": {"Se 4p": 97, "Sn 5p": 1, "the rest": 3}, "shares_within_0.3_eV_of_the_conduction_band_bottom_percent": {"Se 4p": 56, "Sn 5s": 34, "Sn 5p": 3, "the rest": 7}, "shares_of_the_highest_filled_state_percent": {"Se 4p": 97, "Sn 5p": 1, "the rest": 2}, "shares_of_the_lowest_empty_state_percent": {"Se 4p": 58, "Sn 5s": 36, "Sn 5p": 1, "the rest": 6}}, "structure": {"cell": {"a": 7.13, "b": 7.112, "c": 8.08, "alpha": 93.55, "beta": 115.83, "gamma": 109.27}, "sites": [["Cs", "2i", 0.231, 0.1892, 0.3693], ["Sn", "2i", 0.2236, 0.5143, 0.9271], ["Se", "2i", 0.1851, 0.6228, 0.6148], ["Se", "2i", 0.228, 0.6986, 0.2115], ["Se", "2i", 0.3358, 0.2091, 0.9476]], "relaxed_in": "r²SCAN+rVV10", "starting_structure": "a calculated one from the Materials Project"}, "ground_state": {"method": "r²SCAN+rVV10", "program": "our DFT code", "energy_above_hull_meV_per_atom": 0, "magnetic_order": "none"}, "notes_on_the_results": {"notes": ["Part of Sn 5p lies far down, among the s bands, which pull its lower mark down to −12.5 eV, and can pull its centre too, which comes out at −4.92 eV, so neither is given as a value.", "The highest energy at which Cs 5p holds most of the states is −7.71 eV, and the next band begins 0.45 eV above that."]}, "run_times": {"this_property": ["Our DFT code, r²SCAN+rVV10 single point with density of states (10 atoms, 80 k-points, 720-point k-mesh for the density of states): 49 s on 16 vCPUs (AMD EPYC)."]}}